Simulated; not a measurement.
{"fragment": "WF6", "formula": "WF6", "face": "tetragonal WSi₂(112)", "about": "Part of a network of reactions for the thermal atomic layer deposition of WSi2 on itself. The slab was cut from the crystal at rev-vdW-DF2's lattice (a = 3.226, c = 7.858 Å), and is 8.4 Å thick, with its lowest 57% of atoms held and Si outermost. In rev-vdW-DF2 it had the lowest surface energy of 19 endings of 9 low-index faces that aren't polar, each in its smallest cell, at chemical potentials midway between those of the film's equilibria with its two neighbouring solids. In rev-vdW-DF2's tests of this slab with Cl, CO and an adatom, a finer k-mesh than the energies' moved an energy of adsorption by up to 0.005 eV (0.3%), a wider cell (where the site was the same) by 0.04 eV (2.4%), and more held layers by 0.09 eV (5.5%), where the percentages are of those energies' mean size. Its outer atoms shift off their symmetric places, in patterns that lie within 0.02 eV a cell of one another. The film is taken to be this form of the crystal, though it may grow in another, or be amorphous.", "method": "Plane-wave PAW DFT. rev-vdW-DF2 made the structures and vibrations, from starts that learned potentials proposed, and r²SCAN+rVV10, optB88-vdW and RPBE are single points on those structures. optB88-vdW is close kin to rev-vdW-DF2, so their agreement shows little, and RPBE has no dispersion, so it binds large fragments too weakly. A star marks what is adsorbed. Each fragment is alone in its cell on a clean face, where a film that grows is crowded and rough. Energies are electronic, with no zero-point energy unless they say so. The slab is W24Si60, with its lowest 48 atoms held, in a cell of 1.24 nm² by 25 Å, with a dipole correction. Its k-mesh is 2×2 shifted for structures and 3×3 for energies, which are extrapolated from a Gaussian smearing of 0.2 eV. Each energy had a search for lower electronic states. rev-vdW-DF2's also tested for a magnet, and the other methods have spin only where it found one. Free molecules and solids were relaxed in rev-vdW-DF2 too, in cells and meshes of their own, and each method has one cutoff for them and the slab. Atoms count as bonded within 1.22 times the sum of their covalent radii plus 0.1 Å, and hollows of different stacking aren't told apart. Wavenumbers are with the slab held still, so by the reduced mass the stretch of a bond to one of its atoms is too low, by up to about half where that atom is much the lighter.", "search": "The learned potential PET-MAD relaxed 112 starts, which were made by bringing the free molecule down onto the face, so a form that lies behind a barrier isn't among them. It then tried 96 changes to the lowest. Another learned potential relaxed 144 more starts. DFT relaxed 5 of the proposed structures. Its metal stayed off the slab. ", "known_errors": ["Against 9 binding energies of H, O and small molecules on Ru, Rh and Ir, derived from measurements, the mean absolute error was 0.33 eV (29% of the mean size) in rev-vdW-DF2, 0.49 (43%) in r²SCAN+rVV10, 0.33 (29%) in optB88-vdW and 0.29 (25%) in RPBE. In rev-vdW-DF2, all of them were too strong. RPBE's error is mostly that of NH₃ and two alkanes, which it binds too weakly or not at all. In rev-vdW-DF2, 7 differences between them of over 0.2 eV (0.61 on average) were 25% off, and 100% had the right sign. So rev-vdW-DF2 missed our pass mark (0.2 eV and 25%, with differences under 50% off and 85% right in sign). Trends between faces are barely tested. No measured case had a halogen, a precursor or a large ligand, or was on Mo or a compound.", "In all 26 whole reactions that were checked against tabulated enthalpies (of metal halides, carbonyls and RuO₄), all four methods put the way from the gaseous precursor to the film too far uphill, by a mean 1.6 to 1.9 eV a molecule (47% to 57% of the mean size). Their spread doesn't show this error, and how it's shared among the steps is unknown.", "A random 75 early fragments were searched again, about three times as hard and from another seed. In rev-vdW-DF2 that found a state over 0.1 eV lower (3% of a mean formation energy) in 6 of them, by at most 0.8 eV. The larger ones among them had had about 50 to 65 starts on PET-MAD, where later ones have 112."], "adsorption_energy_eV": {"reaction": "WF6(g) → WF6*", "rev-vdW-DF2": -0.97, "r²SCAN+rVV10": -1.44, "optB88-vdW": -1.13, "RPBE": -0.26, "range": "1.18 eV, 124% of their mean size (0.47 eV without RPBE)", "signs": "agree"}, "formation_energy_eV": {"reaction": "W(solid) + 6 HF(g) → WF6* + 3 H2(g)", "rev-vdW-DF2": -3.73, "r²SCAN+rVV10": -4.37, "optB88-vdW": -4.37, "RPBE": -2.75, "range": "1.62 eV, 43% of their mean size (0.64 eV without RPBE)", "signs": "agree"}, "desorption": {"about": "Whole, by detailed balance with an ideal gas, assuming that every collision sticks with no barrier, on 15 sites a nm². It may react sooner. The adsorbate's atoms vibrate harmonically on a rigid slab, with imaginary modes and those under 50 cm⁻¹ raised to that, which understates the entropy of what is loosely bound.", "°C": [200, 300, 400], "rev-vdW-DF2_zero_point_change_on_adsorbing_eV": -0.03, "free_energy_of_adsorption_at_10_Pa_eV": {"rev-vdW-DF2": [0.16, 0.39, 0.61], "r²SCAN+rVV10": [-0.3, -0.08, 0.15], "optB88-vdW": [0.01, 0.23, 0.45], "RPBE": [0.87, 1.1, 1.32]}, "log10_rate_constant_per_s": {"rev-vdW-DF2": [5.4, 7.1, 8.2], "r²SCAN+rVV10": [0.5, 3.0, 4.7], "optB88-vdW": [3.7, 5.7, 7.0], "RPBE": [13.0, 13.3, 13.5], "range": [12.5, 10.3, 8.8], "range_without_RPBE": [4.9, 4.1, 3.5]}}, "in_rev-vdW-DF2": {"bonded": "F to 1 Si (×2)", "bonds_to_the_slab_Å": {"F5–Si(s)": [1.75], "F7–Si(s)": [1.73]}, "own_bonds_Å": {"W1–F2": 1.86, "W1–F3": 1.86, "W1–F4": 1.86, "W1–F5": 2.24, "W1–F6": 1.86, "W1–F7": 2.27}, "bader_charge_e": -1.35, "bader_charges_e": {"W1": 2.73, "F2": -0.61, "F3": -0.57, "F4": -0.57, "F5": -0.85, "F6": -0.61, "F7": -0.85}, "work_function_eV": {"clean": 4.63, "with_it": 5.13}, "moment_of_the_cell_μB": 1.23, "largest_move_of_a_slab_atom_Å": 0.09, "wavenumbers_cm-1": "23 48 61 63 79 124 131 160 163 164 192 209 221 243 252 425 453 616 639 645 679", "poses_and_their_eV_above_it_on_the_structures_mesh": [["F to 1 Si (×2)", 0.0], ["F to 1 Si (×2)", 0.02]], "structure_Å": "W1 0.00 0.00 2.88; F2 1.29 -1.26 2.43; F3 -0.92 -0.97 4.18; F4 0.91 0.96 4.19; F5 1.35 1.39 1.74; F6 -1.32 1.23 2.42; F7 -1.34 -1.43 1.73; Si(s) 1.65 1.62 0.04; Si(s) -1.40 -1.59 0.01"}, "run_times": ["a search for a fragment's poses with the learned potential PET-MAD (91 atoms): 800 s on 16 vCPUs (AMD EPYC).", "relaxations with a learned potential, and not DFT (91 atoms): 16 s on one shared H100.", "rev-vdW-DF2 relaxation of a slab, 6 runs (84 to 91 atoms): 26 to 380 s each on 16 vCPUs (AMD EPYC).", "rev-vdW-DF2 single point on a slab, with a search for lower electronic states, 3 runs (84 to 91 atoms): 16 to 355 s each on 16 vCPUs (AMD EPYC).", "r²SCAN+rVV10 single point on a slab, with a search for lower electronic states, 2 runs (84 to 91 atoms): 82 to 422 s each on 16 vCPUs (AMD EPYC).", "optB88-vdW single point on a slab, with a search for lower electronic states, 2 runs (84 to 91 atoms): 29 to 233 s each on 16 vCPUs (AMD EPYC).", "RPBE single point on a slab, with a search for lower electronic states, 2 runs (84 to 91 atoms): 19 to 178 s each on 16 vCPUs (AMD EPYC).", "rev-vdW-DF2 force constants of an adsorbate by finite differences in the DFT code, 2 runs (91 atoms): 457 to 694 s each on 16 vCPUs (AMD EPYC)."]}